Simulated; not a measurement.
{"formula": "Sb2O5", "space_group": "Cmcm", "property": "electric field gradients and quadrupole couplings", "method": {"name": "r²SCAN", "program": "dft", "known_error": "In our tests on 74 crystals, 83 quadrupole couplings of various elements lay typically 10% from the measured ones, and within 25% four times in five, though small ones can be far off."}, "notes": ["The gradients are for atoms at rest. Vzz is the tensor's principal value of largest size. A coupling is the size of eQVzz/h, for the isotope's tabulated quadrupole moment Q (Stone, IAEA, INDC(NDS)-0833, 2021). A site's number counts its element's sites in the structure's order.", "Spin–orbit coupling is left out, which can move the gradients at and beside Sb. In our tests it moved some heavy elements' by next to nothing, and Bi's in Bi₂Se₃ by over half.", "The remaining notes are on the crystal's structure and ground state.", "The gap in r²SCAN is typically 20 to 30% too narrow, by our tests."], "caution": "The crystal's structure or ground state is in some doubt; see the notes after the results.", "structure": {"cell": {"a": 3.934, "b": 10.079, "c": 9.686}, "sites": [["Sb", "8f", 0, 0.1349, 0.0648], ["O", "4c", 0, 0.2064, 0.25], ["O", "8f", 0, 0.0501, 0.6189], ["O", "8f", 0, 0.3164, 0.5367]], "relaxed_in": "r²SCAN", "starting_structure": "a calculated one from the Materials Project"}, "values": {"sites": {"Sb": {"Vzz_1e21_V_per_m2": 16.5, "asymmetry": 0.54, "Vzz_axis": "along a", "isotope": "121Sb", "quadrupole_coupling_size_MHz": 217, "highest_NQR_line_MHz": 61.8}, "O1": {"Vzz_1e21_V_per_m2": 15.2, "asymmetry": 0.41, "isotope": "17O", "quadrupole_coupling_size_MHz": 9.39, "highest_NQR_line_MHz": 2.73}, "O2": {"Vzz_1e21_V_per_m2": 11.0, "asymmetry": 0.62, "isotope": "17O", "quadrupole_coupling_size_MHz": 6.82, "highest_NQR_line_MHz": 1.92}, "O3": {"Vzz_1e21_V_per_m2": -12.8, "asymmetry": 0.23, "isotope": "17O", "quadrupole_coupling_size_MHz": 7.93, "highest_NQR_line_MHz": 2.35}}}, "ground_state": {"method": "r²SCAN", "program": "dft", "energy_above_hull_meV_per_atom": 88, "magnetic_order": "none"}, "notes_on_the_results": {"notes": ["By Löwdin's projections, Sb's p orbital along the axis of Vzz holds 0.58 electrons, and the two across it 0.57 each on average. These counts move charge from anions to cations, so they compare only between sites with like neighbours, and to about 0.03 electron. In our tests an imbalance of under 0.2 electron followed the gradient poorly.", "The remaining notes are on the crystal's structure and ground state.", "The crystal lies 88 meV per atom above another structure of this formula, a measured one (COD 9011205) in space group C2/c."]}, "run_times": {"this_property": ["r²SCAN single point with electric field gradients (14 atoms, 192 k-points): 14 s on 4 vCPUs (AMD EPYC).", "r²SCAN single point (14 atoms, 192 k-points): 18 s on 4 vCPUs (AMD EPYC).", "Together these used 2.1 vCPU-minutes."]}}